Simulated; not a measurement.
{"formula": "Sc4GeTeSe2", "space_group": "P2/m", "property": "orbital make-up of the electronic states", "method": {"name": "r²SCAN, with Löwdin's projections of the states", "program": "our DFT code", "known_error": "In our tests on 61 crystals, our DFT code and VASP agreed within 0.05 eV on a centre and 1 point on a share nine times in ten, but another choice of orbitals often changes a share by 10 to 60% of itself, and typically moves a centre by 0.1 eV, or by 0.3 for an early metal's d and 0.7 for a metal's p."}, "notes": ["Our DFT code projects the states on free atoms' orbitals, made orthogonal by Löwdin's method, and our own script averages over energy, so counts and shares are approximate.", "A shell's centre is the mean energy of the middle 80% of its filled states, over all its element's atoms, and its marks are the means around their 10% and 90% points. Its count includes its share of the bonds, so a formally empty shell has one too.", "Energies are from the Fermi level, and states are counted down to −17 eV. A shell may have gaps between its marks, so its centre is a mean and needn't be a level. Weight in a distant band can pull a mark far out, and the centre too.", "Densities of states are of both spins, and are converged to about 5%, except beside narrow peaks and in dips. Those at the Fermi level are averaged over about 0.1 eV, so beside a steep edge they take in its tail.", "The rest of the states lies in shells that aren't named, such as most elements' outer s, or in no orbital, as between the atoms. Most metals' empty p shells aren't projected on, so their neighbours' counts and shares take in part of that weight.", "The d shell of Sc is wide enough to take in part of the neighbours' states, so its weight in the filled states and at the Fermi level can be too high.", "These states are calculated without spin–orbit coupling, which would split Se 4p and Te 5p."], "values": {"filled_shells": {"Sc 3d": {"electrons_per_atom": 1.9, "centre_eV": -2.92, "lower_mark_eV": null, "upper_mark_eV": -0.3}, "Ge 4s": {"electrons_per_atom": 1.5, "centre_eV": -8.82, "lower_mark_eV": -9.2, "upper_mark_eV": -7.1}, "Ge 4p": {"electrons_per_atom": 3.4, "centre_eV": -2.26, "lower_mark_eV": -4.5, "upper_mark_eV": -1.4}, "Te 5s": {"electrons_per_atom": 1.7, "centre_eV": -12.76, "lower_mark_eV": -13.0, "upper_mark_eV": -11.8}, "Te 5p": {"electrons_per_atom": 4.6, "centre_eV": -4.34, "lower_mark_eV": -5.8, "upper_mark_eV": -2.8}, "Se 4p": {"electrons_per_atom": 4.8, "centre_eV": -4.87, "lower_mark_eV": -6.1, "upper_mark_eV": -3.4}}, "states_at_the_fermi_level_per_eV_per_atom": 0.4, "mean_states_per_eV_per_atom_in_ranges_from_the_fermi_level": {"−1.5 to 0 eV": 0.23, "−0.3 to 0 eV": 0.39, "0 to 0.3 eV": 0.46, "0 to 1.5 eV": 0.98}, "shares_at_the_fermi_level_percent": {"Sc 3d": 86, "Se 4p": 3, "Ge 4p": 3, "Te 5p": 2, "the rest": 6}, "states_at_the_fermi_level_per_eV_per_atom_of_its_element": {"Sc 3d": 0.69, "Ge 4s": 0.003, "Ge 4p": 0.082, "Te 5s": 0.003, "Te 5p": 0.062, "Se 4p": 0.053}}, "structure": {"cell": {"a": 6.821, "b": 3.934, "c": 6.917, "beta": 109.28}, "sites": [["Sc", "2m", 0.2591, 0, 0.7789], ["Sc", "2n", 0.2431, 0.5, 0.229], ["Ge", "1a", 0, 0, 0], ["Te", "1f", 0, 0.5, 0.5], ["Se", "1e", 0.5, 0.5, 0], ["Se", "1g", 0.5, 0, 0.5]], "relaxed_in": "r²SCAN", "starting_structure": "a calculated one from the Alexandria database"}, "ground_state": {"method": "r²SCAN", "program": "our DFT code", "energy_above_hull_meV_per_atom": 37, "magnetic_order": "none"}, "notes_on_the_results": {"notes": ["Part of Sc 3d lies far down, among the s bands, which pull its lower mark down to −7.7 eV, so that isn't given as a value.", "Within 1.5 eV of the Fermi level the density of states, per eV and atom and averaged over about 0.1 eV, is highest (2.18) at the upper end of that range. Within 1.5 eV of the Fermi level it is lowest (0.10) at −0.95 eV."]}, "run_times": {"this_property": ["Our DFT code, r²SCAN single point with density of states (8 atoms, 324 k-points, 1,700-point k-mesh for the density of states): 23 s on 16 vCPUs (AMD EPYC)."]}}